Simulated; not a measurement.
{"formula": "C7H8Br2Pd", "space_group": "Pnma", "property": "spin–orbit splittings at the band edges", "method": {"name": "r²SCAN with spin–orbit coupling", "program": "dft", "known_error": "In our tests on 11 semiconductors with no atom heavier than tellurium, r²SCAN's split-off energies were typically 5% under the measured ones (in Carrier and Wei, arXiv:cond-mat/0403409), while its gaps are usually too narrow, and its spin splittings have had only one test against measurement (Sakano et al., arXiv:1205.3005)."}, "notes": ["The bands, and so the gap, were made self-consistent with spin–orbit coupling, with no atom moved.", "The crystal has an inversion, which with time reversal keeps every level twofold, so no band's spins are split.", "Coordinates of k are in the reciprocal axes of the conventional cell.", "The remaining notes are on the crystal's structure and ground state.", "In a crystal of molecules, the gap in r²SCAN+rVV10 was typically 35 to 45% narrower than by G₀W₀ in our tests."], "structure": {"cell": {"a": 12.661, "b": 7.295, "c": 8.892}, "sites": [["Pd", "4c", 0.0672, 0.25, 0.0858], ["C", "4c", 0.1035, 0.25, 0.4873], ["C", "8d", 0.0102, 0.6545, 0.7104], ["C", "8d", 0.0917, 0.0952, 0.3703], ["C", "8d", 0.1758, 0.1547, 0.2559], ["H", "4c", 0.0416, 0.25, 0.5731], ["H", "4c", 0.1812, 0.25, 0.5406], ["H", "8d", 0.0731, 0.5629, 0.7451], ["H", "8d", 0.0965, 0.5466, 0.4062], ["H", "8d", 0.232, 0.0631, 0.2038], ["Br", "4c", 0.1946, 0.25, 0.8789], ["Br", "4c", 0.4128, 0.25, 0.5815]], "relaxed_in": "r²SCAN+rVV10", "starting_structure": "a measured one from the Crystallography Open Database"}, "values": {"r²SCAN_gap_without_the_coupling_eV": 2.15, "r²SCAN_gap_with_the_coupling_eV": 2.11, "valence_top_at": "zone-boundary point k = (0, 0.5, 0)", "conduction_bottom_at": "Γ", "valence_spin_splitting_meV": 0, "valence_spin_splitting_coefficient_α_eV_Å": 0, "conduction_spin_splitting_meV": 0, "conduction_spin_splitting_coefficient_α_eV_Å": 0}, "ground_state": {"method": "r²SCAN+rVV10", "program": "dft", "energy_above_hull_meV_per_atom": 177, "magnetic_order": "none"}, "notes_on_the_results": {"notes": ["Without the coupling, neither edge is a threefold level that lies clear of the other bands, so no split-off energy is given."]}, "run_times": {"this_property": ["r²SCAN single point, 2 runs (72 atoms): 16 s (18 k-points) and 25 s (48 k-points) on 16 vCPUs (Intel Xeon).", "r²SCAN single point with band energies, 4 runs (72 atoms, 18 k-points): from 16 s (bands at 6 k-points) to 43 s (bands at 28 k-points) on 16 vCPUs (Intel Xeon), summing to 2.0 min.", "r²SCAN+SOC single point with band energies (72 atoms, 18 k-points, with a search for the band edges over many further k-points): 73 s on 16 vCPUs (Intel Xeon).", "Together these used 62 vCPU-minutes."]}}